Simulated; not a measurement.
{"fragment": "Ni", "formula": "Ni", "covered_by": "Si*, 12 in the cell, or 10.4 a nm²", "face": "NiSi₂(111)", "about": "Part of a network of reactions for the thermal atomic layer deposition of NiSi2 on itself. The slab was cut from the crystal at rev-vdW-DF2's lattice (a = 5.437 Å), and is 10.9 Å thick, with its lowest 50% of atoms held and Si outermost. In rev-vdW-DF2 it had the lowest surface energy of 18 endings of 9 low-index faces that aren't polar, each in its smallest cell, at chemical potentials midway between those of the film's equilibria with its two neighbouring solids. In rev-vdW-DF2's tests of this slab with Cl, CO and an adatom, a finer k-mesh than the energies' moved an energy of adsorption by up to 0.02 eV (2.5%), a wider cell (where the site was the same) by 0.009 eV (1.1%), and more held layers by 0.01 eV (1.2%), where the percentages are of those energies' mean size.", "method": "Plane-wave PAW DFT in our DFT code. rev-vdW-DF2 made the structures and vibrations, from starts that learned potentials proposed, and r²SCAN+rVV10, optB88-vdW and RPBE are single points on those structures. optB88-vdW is close kin to rev-vdW-DF2, so their agreement shows little. RPBE has no dispersion, so it binds large fragments too weakly, to the slab and to each other. A star marks what is adsorbed. Energies are electronic, with no zero-point energy unless they say so. PET-MAD ran with D3 dispersion. The slab is Ni36Si72, with its lowest 54 atoms held, in a cell of 1.15 nm² by 27.5 Å, with a dipole correction. Its k-mesh is 2×2 shifted for structures and 3×3 shifted for energies, which are extrapolated from a Gaussian smearing of 0.2 eV. Each energy had a search for lower electronic states. rev-vdW-DF2's also tested for a magnet, and the other methods have spin only where it found one. In a bond or a structure the slab's atoms are marked (s) and the layer's (l), and z is from the slab's highest atom under the layer alone. Atoms count as bonded within 1.22 times the sum of their covalent radii plus 0.1 Å, and hollows of different stacking aren't told apart. Wavenumbers are with the slab held still, so by the reduced mass the stretch of a bond to one of its atoms is too low, by up to about half where that atom is much the lighter. The layer is held still too, so the stretch of a heavy atom's bond to one of its light atoms can be several times too low. The layer serves as the surface. Its atoms stay near their places in the lowest arrangement found in which all touch the slab, and none of the slab's moves by over about 1.8 Å. Each energy is taken against that layer alone. Whatever the equation names is added to the whole layer. Whether such a layer would form, or last at a process's temperature, isn't tested here.", "the_layer_alone_in_rev-vdW-DF2": {"copies_by_their_bonds": {"Si to 1 Si": 6, "Si to 1 Ni and 3 Si": 3, "Si to 1 Ni and 1 Si": 3}, "contacts_of_bonding_length_between_copies": {"Si–Si": 15}}, "known_errors": ["Against 9 binding energies of H, O and small molecules on Ru, Rh and Ir, derived from measurements, the mean absolute error was 0.33 eV (29% of the mean size) in rev-vdW-DF2, 0.49 (43%) in r²SCAN+rVV10, 0.33 (29%) in optB88-vdW and 0.29 (25%) in RPBE. In rev-vdW-DF2, all of them were too strong. RPBE's error is mostly that of NH₃ and two alkanes, which it binds too weakly or not at all. In rev-vdW-DF2, 7 differences between them of over 0.2 eV (0.61 on average) were 25% off, and 100% had the right sign. So rev-vdW-DF2 missed our pass mark (0.2 eV and 25%, with differences under 50% off and 85% right in sign). Trends between faces are barely tested. No measured case had a halogen, a precursor or a large ligand, or was on Mo or a compound.", "That check is of clean faces. Among spectators only two values were checked, water's binding among O on Ru and CO's barrier to burning among O on Rh (with 0.44 of a layer, against the measured 0.5), and the mean absolute error was 0.18 eV (20% of the mean size) in rev-vdW-DF2, 0.33 (37%) in r²SCAN+rVV10, 0.18 (21%) in optB88-vdW and 0.27 (30%) in RPBE. These are too few for a pass.", "A lower arrangement may exist. A fragment that is no step's reactant has seldom had such a start.", "Of 161 random states and tops on covered faces, a search twice as long from another seed found one lower by over 0.1 eV for 29 (18%), by 1.12 eV at most, and only a higher one for 25. It found one for 1 of the 2 that had none.", "In 14 random cases with no spin in the narrower cells, VASP's r²SCAN+rVV10 gave the saddles' heights over their two ends within 0.008 eV of this program's on average (1.0% of their mean size), and 0.04 eV at worst."], "search": "The learned potential PET-MAD relaxed 32 starts. Another learned potential relaxed the lowest again, with more starts. DFT relaxed 3 of the proposed structures.", "reaction": "Ni(solid) → Ni*", "its_energy_eV": {"covered": {"rev-vdW-DF2": -0.11, "r²SCAN+rVV10": -0.04, "optB88-vdW": 0.0, "RPBE": -0.26, "range": "0.26 eV, 254% of their mean size (0.11 eV without RPBE)", "signs": "too near zero to tell"}, "clean": {"rev-vdW-DF2": -0.28, "r²SCAN+rVV10": -0.28, "optB88-vdW": -0.23, "RPBE": -0.4}}, "rise_from_the_clean_face_eV": {"rev-vdW-DF2": 0.17, "r²SCAN+rVV10": 0.24, "optB88-vdW": 0.23, "RPBE": 0.14, "range": "0.10 eV, 51% of their mean size (0.07 eV without RPBE)", "signs": "agree"}, "in_rev-vdW-DF2": {"bonded": "Ni to 6 Si", "bonded_on_the_clean_face": "Ni to 3 Ni and 4 Si", "bonds_to_the_slab_Å": {"Ni1–Si(l)": [2.32, 2.32, 2.34, 2.35, 2.35, 2.63]}, "bader_charge_e": -0.31, "work_function_eV": {"the_layer_alone": 4.8, "with_it": 4.85}, "wavenumbers_cm-1": "126 189 194", "structure_Å": "Ni1 0.00 0.00 2.56; Si(l) 0.00 2.36 1.40; Si(l) 1.88 -0.98 1.61; Si(l) -1.88 -0.98 1.61; Si(l) 1.88 1.41 2.48; Si(l) -1.88 1.40 2.47; Si(l) 0.00 -2.34 2.48"}, "run_times": ["a search for a fragment's layers with the learned potential PET-MAD (129 atoms): 3,088 s on 16 vCPUs (AMD EPYC).", "anneals by molecular dynamics, and relaxations with a learned potential, and not DFT (120 atoms): 154 s on one shared H100.", "relaxations with a learned potential, and not DFT, 2 runs (120 to 121 atoms): 1 to 6 s each on one shared H100.", "rev-vdW-DF2 relaxation of a slab in our DFT code, 8 runs (120 to 121 atoms): 58 to 340 s each on 16 vCPUs (AMD EPYC, Intel Xeon).", "rev-vdW-DF2 single point on a slab in our DFT code, with a search for lower electronic states, 3 runs (120 to 121 atoms): 66 to 460 s each on 16 vCPUs (AMD EPYC, Intel Xeon).", "a search for a fragment's poses with the learned potential PET-MAD (121 atoms): 110 s on 16 vCPUs (Intel Xeon).", "r²SCAN+rVV10 single point on a slab in our DFT code, with a search for lower electronic states, 2 runs (120 to 121 atoms): 190 to 353 s each on 16 vCPUs (AMD EPYC, Intel Xeon).", "optB88-vdW single point on a slab in our DFT code, with a search for lower electronic states, 2 runs (120 to 121 atoms): 73 to 112 s each on 16 vCPUs (AMD EPYC).", "RPBE single point on a slab in our DFT code, with a search for lower electronic states, 2 runs (120 to 121 atoms): 47 to 62 s each on 16 vCPUs (AMD EPYC).", "rev-vdW-DF2 force constants of an adsorbate by finite differences in our DFT code (121 atoms): 483 s on 16 vCPUs (Intel Xeon)."]}